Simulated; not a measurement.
{"material": "amorphous In₅₈Sn₄₂ oxide", "nominal_atomic_percent": {"In": 21.4, "O": 63.1, "Sn": 15.5}, "how_its_cells_were_made": "The learned potential PET-MAD-S 1.6 cooled 6 melts of about 102 atoms (starting temperature 3400 to 4100 K) at 78 to 230 K/ps, with its pressure corrected to DFT's, to 45% of their starting temperature, and then to 300 K in a few ps. VASP, in r²SCAN+rVV10 without spin, then relaxed each glass's atoms and volume at 0 K. Springs kept the hot anions from pairing. So fast a quench leaves more disorder than a real glass has, and the composition may really crystallise or unmix.", "cell": "Number 4 of 6. One cell's values scatter about the glass's.", "atoms_in_the_cell": {"In": 22, "O": 65, "Sn": 16}, "structure": {"method": "A learned potential's quench, last relaxed in r²SCAN+rVV10 by our DFT code.", "cubic_cell_side_angstrom": 11.047, "positions_angstrom": {"In": [[6.52, 3.09, 4.04], [11.0, 7.0, 7.47], [3.24, 5.93, 7.33], [1.64, 7.19, 4.54], [3.95, 3.13, 1.55], [4.48, 0.47, 9.92], [5.66, 6.83, 1.72], [7.86, 7.02, 10.32], [4.67, 10.59, 1.83], [9.32, 1.48, 6.06], [1.42, 9.51, 2.14], [9.15, 7.84, 2.57], [0.3, 4.05, 3.5], [8.99, 4.81, 1.59], [9.25, 4.2, 9.17], [8.72, 6.14, 5.23], [2.41, 1.04, 4.3], [6.91, 4.2, 7.13], [2.78, 9.86, 6.73], [7.88, 1.25, 8.98], [8.5, 9.1, 7.69], [9.49, 10.52, 0.65]], "O": [[6.49, 0.78, 10.46], [8.66, 1.19, 1.55], [5.01, 10.43, 8.02], [5.89, 2.05, 6.06], [0.43, 6.27, 1.21], [6.14, 1.11, 2.39], [1.24, 5.65, 6.42], [7.32, 3.71, 2.15], [10.56, 3.37, 1.71], [7.87, 7.72, 4.18], [2.96, 10.6, 3.01], [8.16, 1.97, 4.4], [4.54, 9.46, 5.57], [3.34, 4.83, 9.22], [9.59, 7.63, 8.94], [6.73, 8.35, 6.53], [10.84, 3.03, 5.18], [5.53, 3.32, 8.36], [6.66, 10.43, 4.53], [7.06, 8.67, 9.24], [9.51, 5.63, 10.71], [4.06, 5.31, 1.98], [1.01, 8.96, 0.13], [10.86, 1.81, 7.49], [9.51, 11.03, 9.69], [2.52, 7.82, 2.72], [3.74, 1.19, 0.81], [3.42, 1.83, 8.86], [2.17, 3.25, 7.31], [0.01, 8.56, 3.58], [4.27, 4.38, 6.09], [7.39, 5.21, 8.98], [1.21, 7.18, 9.16], [10.32, 10.16, 7.32], [7.78, 6.58, 1.5], [8.44, 2.79, 7.61], [9.84, 5.64, 3.47], [1.29, 10.83, 5.45], [0.26, 0.17, 1.58], [4.04, 9.72, 10.83], [5.82, 6.54, 10.73], [3.47, 8.17, 8.11], [3.24, 7.08, 11.04], [0.31, 4.22, 8.92], [5.47, 3.49, 0.12], [8.39, 9.75, 2.26], [2.13, 3.56, 0.45], [9.55, 10.94, 4.68], [5.51, 8.8, 2.5], [5.26, 6.25, 7.98], [3.61, 0.9, 6.03], [9.7, 5.2, 7.0], [1.89, 10.25, 8.68], [1.81, 2.44, 2.91], [5.58, 6.47, 3.82], [9.64, 7.92, 6.11], [8.38, 2.78, 10.42], [7.21, 4.71, 5.23], [9.46, 8.36, 0.47], [3.5, 6.8, 5.39], [1.23, 8.37, 6.22], [4.5, 3.31, 3.61], [1.98, 5.3, 3.55], [7.68, 0.07, 7.21], [0.87, 1.66, 10.14]], "Sn": [[5.36, 4.91, 9.67], [2.35, 6.24, 1.5], [5.99, 8.41, 4.49], [2.59, 8.6, 9.94], [2.07, 3.27, 9.45], [5.8, 0.02, 6.22], [10.77, 9.56, 5.4], [8.0, 0.31, 3.3], [0.21, 0.29, 8.7], [4.05, 5.22, 4.23], [0.87, 2.02, 1.12], [10.87, 7.26, 10.61], [7.05, 2.22, 0.8], [5.49, 8.28, 8.09], [4.1, 2.61, 7.05], [0.3, 3.86, 6.89]]}}, "density": {"method": "The volume that VASP's r²SCAN+rVV10 gave after the learned potential's quench.", "known_error": "It was 4% from the measured density (root mean square) in 45 oxide glasses and dense films.", "g_per_cm3": 6.73}, "thermal_conductivity": {"method": "Calculated by the harmonic theory of Allen and Feldman, in r²SCAN+rVV10 without spin, by our plane-wave PAW DFT code. That relaxed the cell's atoms again at its volume, to 0.003 eV/Å, and found its force constants by perturbation theory, at 500 eV and Γ. They were interpolated to 4×4×4 wavevectors, with the long-ranged forces of the Born charges. A mode's diffusivity sums its couplings to the others by the heat flux, and we gave that sum's delta function a Gaussian's standard deviation of 1 meV, which is four spacings of the lower half of the modes. The modes have Bose–Einstein statistics, and the structure is frozen at every temperature. Anharmonicity, the long free paths of sound waves, any electrons' heat and a film's interfaces are left out.", "known_error": "It usually reads low, and it failed its check on films. For about 55 bulk oxide glasses at room temperature, it gave a median 0.8 of the measured value, and 0.65 to 1.1 for eight in ten. About a quarter of those were measured as diffusivities, which we multiplied by our own heat capacities. For 19 oxide and nitride films the median was 0.8 too, but that range was 0.5 to 1.6, and it predicted the changes between one laboratory's films no better than assuming none. In–Zn and In–Ga–Zn oxides read 0.45 to 0.75, and no oxide of Hf or Zr could be checked. Other temperatures are nearly unchecked, and the cold values can be much lower still, as Si₃N₄'s was at 100 K.", "at_300_k_w_per_m_k": 0.788, "along_x_y_and_z_at_300_k_w_per_m_k": [0.77, 0.75, 0.844], "by_temperature_w_per_m_k": {"100 K": 0.434, "150 K": 0.574, "200 K": 0.672, "250 K": 0.74, "300 K": 0.788, "400 K": 0.846, "500 K": 0.877, "600 K": 0.896}}, "dielectric_response": {"method": "Perturbation theory in r²SCAN+rVV10 by our DFT code, on a shifted 2×2×2 mesh, with the ions' part from the harmonic modes at Γ. One soft mode can dominate that part in a cell.", "known_error": "These weren't themselves checked against measurements. In 356 oxide cells both constants were a median 2% above those of a method in VASP, whose static constant erred by about 25% against measured oxides. That one was 1.6 to 1.8 times too high for five of nine films with much La or Zr, and only 0.4 to 0.6 of the four highest measured constants, those of Nb₂O₅, SrTa₂O₆, LaLuO₃ and a bismuth borate.", "electronic_dielectric_constant": 4.41, "static_dielectric_constant": 14.7, "mean_born_charges_e": {"In": 3.32, "O": -2.12, "Sn": 4.04}}, "notes_on_the_results": {"remarks": ["1 of the 6 melts showed Bragg peaks at first, and ended amorphous only when cooled again, faster."]}, "run_times": ["r²SCAN+rVV10 relaxation, perturbation theory with a field and Allen–Feldman sums in our DFT code (103 atoms): 701 s on 16 vCPUs (AMD EPYC)."]}